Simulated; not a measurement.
{"formula": "CaAl2O4", "space_group": "P2_1/c", "property": "core-level shift in X-ray photoemission", "of": {"line": "O 1s", "reference": "IrO₂, in space group 136"}, "method": {"name": "r²SCAN without spin–orbit coupling, with a core electron taken out of one atom in a supercell of 112 atoms, and the valence electrons relaxed (ΔSCF). Our own script subtracts the reference crystal's result", "program": "VASP 6.6.1, with our DFT code and pydefect 0.10.1 for a charged supercell's images", "known_error": "In our tests on 16 lines of oxides with a gap, 11 shifts were 0.4 to 1.5 eV above the measured ones, by 1.1 on average, and the others, which were Ti's and those of the narrow-gap Bi₂O₂Se, were up to 0.8 below them."}, "notes": ["The hole leaves the supercell charged. The screening part includes a correction of +0.66 eV for its periodic images, with the electrons' permittivity of 2.8 to 2.9 that our DFT code gives in r²SCAN.", "Counted from the valence band's top, as the known error's measurements of such crystals are too, a shift tells as much of that top as of the atom's charge. Counted from the Fermi level, as most spectra are, the line would lie higher by up to that top's real distance from the conduction band. The top is r²SCAN's, whose error differs between kinds of state, so a small shift between two crystals with unlike tops may be the functional's.", "The sites of O are numbered as the structure lists them, and a value without a site is the mean over its atoms.", "A positive shift is a higher binding energy than the reference's. The initial-state part is from the level's depth in the ground state, and the screening part is positive where the hole is screened less well than in the reference. Satellites, vibrations and surfaces are left out.", "The level's depth is from the crystal's own cell, and the screening part from two runs of the supercell with the same settings, with the hole and without. There the hole's atom is a species of its own, and the others may have softer PAW files.", "The reference was calculated at its measured structure.", "The remaining notes are on the crystal's structure and ground state.", "The measured crystal that matches it was made under high pressure, and may be only metastable at normal pressure.", "A real form can lie above another if it is made at high pressure or temperature. DFT can also misrank two forms, as r²SCAN puts rutile above anatase, and hcp Co above bcc.", "The gap in r²SCAN is typically 20 to 30% too narrow, by our tests."], "caution": "The crystal's structure or ground state is in some doubt; see the notes after the results.", "values": {"binding_energy_from_the_valence_band_top_eV": 528.3, "binding_energy_shift_eV": -1.7, "initial_state_part_eV": -4.37, "screening_part_eV": 2.67, "binding_energy_from_the_valence_band_top_by_site_eV": {"O1": 528.16, "O2": 528.29, "O3": 528.49, "O4": 528.41, "O5": 528.33, "O6": 528.41, "O7": 528.21, "O8": 528.06}, "binding_energy_shift_by_site_eV": {"O1": -1.84, "O2": -1.71, "O3": -1.51, "O4": -1.59, "O5": -1.67, "O6": -1.59, "O7": -1.79, "O8": -1.94}, "initial_state_part_by_site_eV": {"O1": -4.49, "O2": -4.4, "O3": -4.17, "O4": -4.29, "O5": -4.35, "O6": -4.21, "O7": -4.47, "O8": -4.6}, "screening_part_by_site_eV": {"O1": 2.65, "O2": 2.69, "O3": 2.66, "O4": 2.7, "O5": 2.68, "O6": 2.62, "O7": 2.68, "O8": 2.66}, "counted_from": "the valence band's top", "reference_counted_from": "the Fermi level"}, "structure": {"cell": {"a": 7.937, "b": 8.604, "c": 10.274, "beta": 94.99}, "sites": [["Ca", "4e", 0.0008, 0.2141, 0.128], ["Ca", "4e", 0.4653, 0.2413, 0.1461], ["Al", "4e", 0.1787, 0.5559, 0.1388], ["Al", "4e", 0.2255, 0.0591, 0.3682], ["Al", "4e", 0.2934, 0.6081, 0.6162], ["Al", "4e", 0.304, 0.0976, 0.8901], ["O", "4e", 0.0212, 0.5156, 0.8301], ["O", "4e", 0.151, 0.7424, 0.0726], ["O", "4e", 0.2147, 0.0654, 0.0393], ["O", "4e", 0.23, 0.2442, 0.2921], ["O", "4e", 0.2712, 0.0777, 0.5376], ["O", "4e", 0.2844, 0.5752, 0.2974], ["O", "4e", 0.3495, 0.5665, 0.7824], ["O", "4e", 0.4886, 0.6578, 0.5612]], "relaxed_in": "r²SCAN", "starting_structure": "a measured one from the Crystallography Open Database"}, "ground_state": {"method": "r²SCAN", "program": "our DFT code", "energy_above_hull_meV_per_atom": 10, "magnetic_order": "none"}, "notes_on_the_results": {"notes": ["The remaining notes are on the crystal's structure and ground state.", "The crystal lies 10 meV per atom above another structure of this formula, one from the Materials Project in space group P2_1/m."]}, "run_times": {"this_property": ["Our DFT code, r²SCAN DFPT permittivity and Born charges with their ground state (56 atoms, 18 k-points, 18-point k-mesh for the density and further k-points of its own for the field's response): 51 s on 16 vCPUs (AMD EPYC).", "pydefect, image-charge correction: 2 s on 4 vCPUs (AMD EPYC).", "Its runs, timed or not, include those on its reference."]}}